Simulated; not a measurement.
{"property": "hyperfine couplings of a paramagnetic defect, as ESR and ENDOR would see them", "host": "monoclinic ZrO₂", "formula": "ZrO2", "defect": "Cr on a site of Zr", "symbol": "Cr_Zr", "charge": -2, "spin_S": "2", "method": "Every coupling is calculated by DFT, and not measured, in the plane-wave PAW program VASP 6.6.1 (a patched build), with the tensors as in Szász, Hornos, Marsman and Gali (Phys. Rev. B 88, 075202). Each is under its method's name: the screened hybrid HSE06; DD-PBE0, an unscreened hybrid with a share of 1/ε∞ = 0.206 of exact exchange (with ε∞ from r²SCAN in our DFT code); the meta-GGA r²SCAN; or the GGA PBEsol. With less exact exchange a trapped carrier tends to spread further. The cell has 144 sites, on r²SCAN's lattice from our DFT code, with the Γ point alone, a cutoff of 400 eV and the PAW files Cr_pv, O and Zr_sv_GW. The starting structure and the spin came from an earlier search over sites, shapes and spins, in r²SCAN and HSE06 in our DFT code. HSE06 relaxed it at that spin, aiming at forces under 0.05 eV/Å. Each method was then made self-consistent at that one structure and spin, from HSE06's orbitals. The contact term includes VASP's perturbative term for the core's polarisation at Cr and O, which VASP finds with a GGA's potential in every method. It leaves out the frozen core's polarisation at Zr. No zero-field splitting is given, since this method can't give one for spins on heavier atoms or on separate anions. The calculation is scalar-relativistic, with no spin–orbit coupling, and so has no g shift and no orbital term. It has no vibrations either. Nuclear spins, moments and abundances are from EasySpin's table, after Stone (IAEA INDC(NDS)-0658 and 0650).", "lab_check": "For transition-metal guests' own nuclei, the method missed its check against 28 measured couplings: HSE06's median error in a coupling's size was 39%, with 8 within 30%. DD-PBE0's was 39%, r²SCAN's 51% and PBEsol's 48%. Even the 16 d³ and d⁵ ions of V to Fe, which have little orbital moment, were all too small in size in HSE06, by 30 to 57%. The 5 d⁷ and d⁸ ions of Co, Ni and Cu, whose orbital term is left out, were all too large, by 15 to 216%. For nuclei other than transition-metal guests' own, the method passed its check against 73 measured couplings of 45 centres: HSE06's median error in a coupling's size was 7%, with 65 within 30%. DD-PBE0's was 7%, r²SCAN's 10% and PBEsol's 19%. HSE06's median error in 16 measured quadrupole couplings' sizes was 8%, and 58 of 71 centres had the point group of their source's model. Signs weren't checked, and many of the measured values were read from abstracts or from others' tables. Another 8 measured centres have no finished calculation.", "known_error": "In tests in HSE06 on a few centres, the largest coupling of the atom with the most spin changed by up to 7% in a cell twice as large (5 centres, in SiC, AlN, Si₃N₄ and HfO₂), by up to 3% with a higher cutoff and finer grids (9 centres), and by under 1% when relaxed further (10). In the first two of those tests, weaker couplings changed by up to 11% and 6%. All of those were at the Γ point. For five more centres in smaller cells of InGaZnO₄, In₂O₃ and ZnO, three of them at a mean-value point, the higher cutoff and finer grids changed none by over 4%. In narrower gaps the spin reaches further, and the errors are larger: for Se⁺ in Si, in PBEsol, 512 sites on a mesh changed the nearest Si's coupling by about 20%, and a weaker one by over a factor of two. Each PAW file was tested on a few small radicals or free ions, against all-electron X2C in PySCF in the same functional, with the coupling's operator by our own code. Each isotope below has VASP's error in a for the worst test with s-like spin, and for the worst with pure p or d spin, whose a comes from polarisation alone, where there was such a test. Those errors are percentages of the all-electron HSE06 value, and a positive one lies on the side away from zero. With p or d spin, much of r²SCAN's and PBEsol's difference from HSE06 in a is this error in the core's treatment, so b and the atoms' spins compare the functionals more fairly. The field gradients weren't tested in that way. Quadrupole couplings of B, Zn, Ga, Ge and In may be somewhat off. Searching 47 defects again, with three times the random moves, found a state that was over 0.1 eV lower at 5 of their 154 stable charges (3%), all in oxides.", "definitions": "Couplings are for H = S·A·I, with the state's whole spin S, and include the sign of the isotope's magnetic moment. The isotropic part a is the contact term. The axial part b is half of the dipolar principal value of largest size, so an axial tensor has a + 2b along its axis and a − b across it. At g = 2, 28.0 MHz splits a line by 1 mT. Vzz is the electric field gradient's principal value of largest size, and η is |Vxx − Vyy|/|Vzz|. In the methods other than HSE06, b and Vzz are from the principal values whose axes lie nearest to HSE06's. An atom's spin is the net spin, in electrons, of all the space that is nearer to it than to any other atom, so a vacancy's is shared among its neighbours. The parts by angular momentum are those within its PAW sphere, which misses much of a diffuse orbital and can take in some of a neighbour's. Places are in Å from the defect's middle. They and the axes are in the Cartesian frame of the primitive cell below. A small v is a vacancy.", "notes": ["Spin lies in the d shell of Cr. Except in high-spin d⁵ and octahedral d³, the missing orbital term can change its couplings by up to a factor of three, or even their sign.", "A small a of Zr is rough, and wasn't used in finding the point group. The couplings were calculated with VASP's fine grid doubled. "], "structure_in_HSE06": {"in_words": "One Cr lies 0.51 Å from a 7-fold site of Zr, with 4 O at 1.98 to 2.12 Å.", "atoms_as_element_x_y_z_spin": ["Cr 0.00 0.00 0.00 3.71", "O -1.02 -1.68 0.28 0.04", "O -1.56 1.03 -0.73 0.03", "O 0.93 1.52 1.00 0.04", "O 1.35 -1.11 1.20 0.02", "O -0.57 -0.78 -2.47 0.02", "O 1.44 1.62 -1.74 0.02", "O 1.94 -1.27 -1.57 0.02"]}, "spin_on_all_atoms_by_element": {"HSE06": {"Cr": 3.71, "O": 0.23, "Zr": 0.05}, "DD-PBE0": {"Cr": 3.7, "O": 0.24, "Zr": 0.06}, "r²SCAN": {"Cr": 3.66, "O": 0.25, "Zr": 0.09}, "PBEsol": {"Cr": 3.58, "O": 0.29, "Zr": 0.13}}, "isotopes": {"⁵³Cr": {"I": "3/2", "γ/2π_MHz/T": -2.411, "Q_barn": -0.15, "natural_abundance_percent": 9.501, "tests_on_radicals": {"with pure d spin": {"all_electron_a_in_HSE06_MHz": 62.9, "VASP's_error_percent": {"HSE06": 1, "r²SCAN": 27, "PBEsol": 7}}}}, "¹⁷O": {"I": "5/2", "γ/2π_MHz/T": -5.774, "Q_barn": -0.0256, "natural_abundance_percent": 0.038, "tests_on_radicals": {"with s-like spin": {"all_electron_a_in_HSE06_MHz": -275, "VASP's_error_percent": {"HSE06": 3, "r²SCAN": 15, "PBEsol": 6}}, "with pure p spin": {"all_electron_a_in_HSE06_MHz": -58.8, "VASP's_error_percent": {"HSE06": 5, "r²SCAN": 69, "PBEsol": 19}}, "VASP's_error_in_b_in_HSE06_percent": 2}}, "⁹¹Zr": {"I": "5/2", "γ/2π_MHz/T": -3.975, "Q_barn": -0.176, "natural_abundance_percent": 11.22, "tests_on_radicals": {"with pure d spin": {"all_electron_a_in_HSE06_MHz": 241, "VASP's_error_percent": {"HSE06": 16, "r²SCAN": 58}}, "with s-like spin": {"all_electron_a_in_HSE06_MHz": -255, "VASP's_error_percent": {"HSE06": -12, "r²SCAN": -9, "PBEsol": -10}}, "VASP's_error_in_b_in_HSE06_percent": 0}}}, "about_the_shells": "No symmetry was imposed on the runs. The approximate point group has those of the crystal's operations that keep the nearby atoms within 0.07 Å (0.2 Å in a flexible network, if its bonds match), and the main spins and their couplings within 15%, in HSE06 or on a mesh if one was run. Spins and tensors are averaged over it, since the supercell and its k-point often have less symmetry than the defect. Where they split like nuclei by more than that, the group found is too low. A shell is the nuclei of one element that lie about as far from the defect's middle and whose principal values match within about 5% of the largest, by symmetry or by chance. Its values are their mean, and its place, neighbours and axis are those of one of them. Only the defect's own atoms, those with the most spin and the most strongly coupled are given, and none that lies nearly as close to the defect's image in the next cell. The values are for one frozen structure, whose spin can be gathered on fewer atoms than ESR finds. A real centre that hops or tunnels between like distortions shows their average, and one on another of the host's sites may differ.", "approximate_point_group": "C1", "shells": [{"nucleus": "⁵³Cr", "count": 1, "role": "the defect's own and the one with the most spin in HSE06", "place_Å": "0.00 0.00 0.00", "neighbours": "4 O at 1.98 to 2.12 Å", "spin_on_each_atom": {"HSE06": 3.713, "DD-PBE0": 3.697, "r²SCAN": 3.661, "PBEsol": 3.578}, "spin_in_its_sphere_in_HSE06": {"s": 0.054, "p": 0.026, "d": 3.572}, "isotropic_a_MHz": {"HSE06": 15.9, "DD-PBE0": 15.0, "r²SCAN": 8.88, "PBEsol": 9.77}, "core's_part_of_a_in_HSE06_MHz": 51.8, "axial_b_MHz": {"HSE06": -5.18, "DD-PBE0": -5.12, "r²SCAN": -4.8, "PBEsol": -4.68}, "principal_values_in_HSE06_MHz": [22.8, 19.3, 5.53], "axis_of_b_in_HSE06": "-0.44 0.09 0.89", "quadrupole_coupling_eQVzz/h_MHz": {"HSE06": -9.5, "DD-PBE0": -9.26, "r²SCAN": -8.81, "PBEsol": -7.14}, "η_in_HSE06": 0.39}, {"nucleus": "¹⁷O", "count": 1, "place_Å": "-0.57 -0.78 -2.47", "from_the_nearest_atom_with_the_most_spin_Å": 2.66, "neighbours": "2 Zr at 1.96 to 1.97 Å", "spin_on_each_atom": {"HSE06": 0.023, "DD-PBE0": 0.023, "r²SCAN": 0.024, "PBEsol": 0.027}, "spin_in_its_sphere_in_HSE06": {"s": 0.002, "p": 0.009}, "isotropic_a_MHz": {"HSE06": -4.48, "DD-PBE0": -4.56, "r²SCAN": -5.21, "PBEsol": -4.83}, "core's_part_of_a_in_HSE06_MHz": 0.35, "axial_b_MHz": {"HSE06": -0.89, "DD-PBE0": -0.89, "r²SCAN": -0.91, "PBEsol": -0.87}, "principal_values_in_HSE06_MHz": [-6.25, -3.61, -3.57], "axis_of_b_in_HSE06": "0.21 0.29 0.93", "quadrupole_coupling_eQVzz/h_MHz": {"HSE06": 1.01, "DD-PBE0": 0.98, "r²SCAN": 0.97, "PBEsol": 0.87}, "η_in_HSE06": 0.55}, {"nucleus": "¹⁷O", "count": 1, "place_Å": "1.44 1.62 -1.74", "from_the_nearest_atom_with_the_most_spin_Å": 2.78, "neighbours": "3 Zr at 2.07 to 2.16 Å", "spin_on_each_atom": {"HSE06": 0.021, "DD-PBE0": 0.021, "r²SCAN": 0.022, "PBEsol": 0.025}, "spin_in_its_sphere_in_HSE06": {"s": 0.002, "p": 0.007}, "isotropic_a_MHz": {"HSE06": -4.35, "DD-PBE0": -4.48, "r²SCAN": -5.18, "PBEsol": -4.95}, "core's_part_of_a_in_HSE06_MHz": 0.23, "axial_b_MHz": {"HSE06": -0.72, "DD-PBE0": -0.72, "r²SCAN": -0.74, "PBEsol": -0.68}, "principal_values_in_HSE06_MHz": [-5.8, -3.63, -3.62], "axis_of_b_in_HSE06": "-0.48 -0.60 0.64", "quadrupole_coupling_eQVzz/h_MHz": {"HSE06": -0.66, "DD-PBE0": -0.69, "r²SCAN": -0.79, "PBEsol": -0.8}, "η_in_HSE06": 0.68}, {"nucleus": "¹⁷O", "count": 1, "place_Å": "1.94 -1.27 -1.57", "from_the_nearest_atom_with_the_most_spin_Å": 2.8, "neighbours": "3 Zr at 2.06 to 2.18 Å", "spin_on_each_atom": {"HSE06": 0.023, "DD-PBE0": 0.024, "r²SCAN": 0.025, "PBEsol": 0.028}, "spin_in_its_sphere_in_HSE06": {"s": 0.002, "p": 0.009}, "isotropic_a_MHz": {"HSE06": -3.65, "DD-PBE0": -3.75, "r²SCAN": -4.49, "PBEsol": -4.2}, "core's_part_of_a_in_HSE06_MHz": 0.37, "axial_b_MHz": {"HSE06": -0.85, "DD-PBE0": -0.85, "r²SCAN": -0.9, "PBEsol": -0.85}, "principal_values_in_HSE06_MHz": [-5.35, -2.87, -2.74], "axis_of_b_in_HSE06": "0.70 -0.42 -0.57", "quadrupole_coupling_eQVzz/h_MHz": {"HSE06": 0.84, "DD-PBE0": 0.79, "r²SCAN": 0.67, "PBEsol": 0.61}, "η_in_HSE06": 0.06}, {"nucleus": "¹⁷O", "count": 1, "place_Å": "-1.56 1.03 -0.73", "from_the_nearest_atom_with_the_most_spin_Å": 2.0, "neighbours": "1 Cr at 2.00 Å and 2 Zr at 2.00 to 2.10 Å", "spin_on_each_atom": {"HSE06": 0.027, "DD-PBE0": 0.028, "r²SCAN": 0.025, "PBEsol": 0.029}, "spin_in_its_sphere_in_HSE06": {"s": -0.002, "p": -0.008}, "isotropic_a_MHz": {"HSE06": 3.02, "DD-PBE0": 2.91, "r²SCAN": 1.91, "PBEsol": 3.1}, "core's_part_of_a_in_HSE06_MHz": -0.23, "axial_b_MHz": {"HSE06": 0.25, "DD-PBE0": 0.27, "r²SCAN": 0.37, "PBEsol": 0.45}, "principal_values_in_HSE06_MHz": [3.52, 2.89, 2.64], "axis_of_b_in_HSE06": "0.93 -0.36 0.08", "quadrupole_coupling_eQVzz/h_MHz": {"HSE06": -0.61, "DD-PBE0": -0.64, "r²SCAN": -0.69, "PBEsol": -0.86}, "η_in_HSE06": 0.67}, {"nucleus": "¹⁷O", "count": 1, "place_Å": "-1.43 -0.74 2.90", "from_the_nearest_atom_with_the_most_spin_Å": 3.32, "neighbours": "3 Zr at 2.06 to 2.15 Å", "spin_on_each_atom": {"HSE06": 0.013, "DD-PBE0": 0.014, "r²SCAN": 0.016, "PBEsol": 0.018}, "spin_in_its_sphere_in_HSE06": {"s": 0.001, "p": 0.005}, "isotropic_a_MHz": {"HSE06": -1.1, "DD-PBE0": -1.15, "r²SCAN": -1.57, "PBEsol": -1.33}, "core's_part_of_a_in_HSE06_MHz": 0.2, "axial_b_MHz": {"HSE06": -0.51, "DD-PBE0": -0.52, "r²SCAN": -0.58, "PBEsol": -0.54}, "principal_values_in_HSE06_MHz": [-2.13, -0.6, -0.58], "axis_of_b_in_HSE06": "-0.49 -0.34 0.80", "quadrupole_coupling_eQVzz/h_MHz": {"HSE06": -0.65, "DD-PBE0": -0.62, "r²SCAN": -0.52, "PBEsol": -0.51}, "η_in_HSE06": 0.67}, {"nucleus": "¹⁷O", "count": 1, "place_Å": "1.35 -1.11 1.20", "from_the_nearest_atom_with_the_most_spin_Å": 2.12, "neighbours": "1 Cr at 2.12 Å and 3 Zr at 2.14 to 2.25 Å", "spin_on_each_atom": {"HSE06": 0.023, "DD-PBE0": 0.024, "r²SCAN": 0.024, "PBEsol": 0.027}, "spin_in_its_sphere_in_HSE06": {"s": -0.001, "p": -0.004}, "isotropic_a_MHz": {"HSE06": 1.09, "DD-PBE0": 0.99, "r²SCAN": -0.04, "PBEsol": 0.91}, "core's_part_of_a_in_HSE06_MHz": -0.11, "axial_b_MHz": {"HSE06": -0.6, "DD-PBE0": -0.62, "r²SCAN": -0.73, "PBEsol": -0.79}, "principal_values_in_HSE06_MHz": [2.11, 1.27, -0.11], "axis_of_b_in_HSE06": "0.79 -0.34 -0.51", "quadrupole_coupling_eQVzz/h_MHz": {"HSE06": -1.06, "DD-PBE0": -1.06, "r²SCAN": -1.05, "PBEsol": -1.14}, "η_in_HSE06": 0.76}, {"nucleus": "⁹¹Zr", "count": 1, "place_Å": "2.44 2.53 -0.06", "from_the_nearest_atom_with_the_most_spin_Å": 3.52, "neighbours": "7 O at 2.05 to 2.32 Å", "spin_on_each_atom": {"HSE06": 0.006, "DD-PBE0": 0.007, "r²SCAN": 0.011, "PBEsol": 0.014}, "spin_in_its_sphere_in_HSE06": {"s": 0.001, "d": 0.005}, "isotropic_a_MHz": {"HSE06": -0.92, "DD-PBE0": -0.78, "r²SCAN": -0.7, "PBEsol": -0.99}, "axial_b_MHz": {"HSE06": -0.18, "DD-PBE0": -0.18, "r²SCAN": -0.17, "PBEsol": -0.2}, "principal_values_in_HSE06_MHz": [-1.28, -0.79, -0.7], "axis_of_b_in_HSE06": "0.73 0.68 -0.12", "quadrupole_coupling_eQVzz/h_MHz": {"HSE06": 23.5, "DD-PBE0": 23.4, "r²SCAN": 22.7, "PBEsol": 22.5}, "η_in_HSE06": 0.88}], "agreement_between_methods": {"about": "Each is against HSE06. The overlap is 1 − Σ|s − s′|/Σ(|s| + |s′|) over all atoms, and is 1 where their spins are the same. The counts and the mean are over the shells above that have a principal value of 5 MHz or more in HSE06, and the mean is of the changes' sizes, in the principal value whose axis lies nearest to that of HSE06's largest. DD-PBE0 has nearly HSE06's share of exact exchange in this host, so their agreement is little test.", "DD-PBE0": {"overlap_of_the_atoms'_spins": 1.0, "shells_with_the_same_sign_of_a": "4 of 4", "same_strongest_shell": true, "mean_change_in_the_largest_principal_value_percent": 3}, "r²SCAN": {"overlap_of_the_atoms'_spins": 0.99, "shells_with_the_same_sign_of_a": "4 of 4", "same_strongest_shell": true, "mean_change_in_the_largest_principal_value_percent": 19}, "PBEsol": {"overlap_of_the_atoms'_spins": 0.97, "shells_with_the_same_sign_of_a": "4 of 4", "same_strongest_shell": true, "mean_change_in_the_largest_principal_value_percent": 14}}, "host_crystal": {"space_group": "P2_1/c", "primitive_cell_Å": ["5.1534 0.0000 -0.0098", "0.0000 5.2249 0.0000", "-0.8617 0.0000 5.2606"], "supercell_matrix": [[-1, -2, -1], [1, -2, 1], [-2, 1, 1]], "nearest_image_Å": 12.5}, "run_times": ["a rough start in PBEsol or PBEsol+U, an HSE06 relaxation, and the couplings in HSE06 and then in the three other methods, in VASP (144 atoms): 7,358 s on 16 vCPUs (AMD EPYC)."]}